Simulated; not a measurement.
{"formula": "ZrAuZn", "space_group": "Immm", "property": "relaxed structure and formation energy", "method": {"name": "r²SCAN", "program": "our DFT code", "known_error": "On alloys and other crystals with few anions or none in our tests, it missed measured formation enthalpies by 0.05 eV per atom and volumes by 1.5% on average. Its competing phases and elements may have used any of our builds. Put on one zero, their energies agreed within 0.13 meV per atom in nine of ten, but about one magnetic run in fifty ended in another state."}, "notes": ["A learned potential took the relaxation's first steps, and DFT finished it. No distortion of lower symmetry was looked for, except any that an order of spins or orbitals brings, so the crystal may be unstable against one.", "The values with spin–orbit coupling rest on a further run, with no atom moved. All the others leave it out. In our tests on six compounds, our DFT code and VASP differed by 0.01 eV per atom on average in the coupling's effect on the formation energy.", "The hull is built from a list of measured and predicted phases of these elements, in the same method. Most of those were relaxed by a learned potential and then loosely by DFT, which in a few left the potential's cell as it was.", "In our tests the cohesive energies of 22 transition metals missed by 0.4 eV per atom on average, and a compound carries its elements' errors in proportion.", "The states at the Fermi level are averaged over about 0.1 eV.", "The formation energy is relative to ω-Zr (lower in r²SCAN than its usual form), fcc Au and hcp Zn."], "values": {"formation_energy_eV_per_atom": -0.517, "energy_above_hull_meV_per_atom": 19, "cohesive_energy_eV_per_atom": 4.04, "band_gap_eV": 0.0, "states_at_fermi_level_per_eV_per_atom": 0.46, "unenhanced_sommerfeld_coefficient_mJ_per_K2_per_mol_of_atoms": 1.09, "density_g_per_cm3": 11.17, "volume_Å3_per_atom": 17.53, "magnetic_order": "none", "formation_energy_with_spin_orbit_eV_per_atom": -0.544, "band_gap_with_spin_orbit_eV": 0.0, "states_at_fermi_level_with_spin_orbit_per_eV_per_atom": 0.46, "dimensions_of_bonding": 3, "is_polar": false, "nearest_neighbours_Å": {"Zn–Zn": 2.56, "Au–Zn": 2.63, "Zr–Zr": 2.87}, "neighbours": {"Zr": "2 Zr at 2.87 and 2.93 Å, 6 Au (2 at 2.98 and 4 at 3.03 Å) and 6 Zn (4 at 2.99 and 2 at 3.06 Å)", "Au": "4 Zn (2 at 2.63 and 2 at 2.90 Å), 1 Au at 2.79 Å and 6 Zr (2 at 2.98 and 4 at 3.03 Å)", "Zn": "1 Zn at 2.56 Å, 4 Au (2 at 2.63 and 2 at 2.90 Å) and 6 Zr (4 at 2.99 and 2 at 3.06 Å)"}, "lowest_mixture_of_other_formulas": [{"formula": "Zr3Au4Zn2", "space_group": "C2/m", "share_of_atoms": 0.75, "formation_energy_eV_per_atom": -0.575, "structure_is_from": "Alexandria"}, {"formula": "ZrZn2", "space_group": "Fd-3m", "share_of_atoms": 0.25, "formation_energy_eV_per_atom": -0.374, "structure_is_from": "the Materials Project"}], "energy_above_that_mixture_meV_per_atom": 8}, "structure": {"cell": {"a": 4.547, "b": 5.798, "c": 7.979}, "sites": [["Zr", "4g", 0, 0.2525, 0], ["Au", "4i", 0, 0, 0.3254], ["Zn", "4j", 0.5, 0, 0.1607]], "relaxed_in": "r²SCAN", "before_relaxation": {"source": "a calculated one from the Alexandria database", "space_group": "Immm", "cell": {"a": 4.586, "b": 5.84, "c": 8.053}, "sites": [["Zr", "4g", 0, 0.2517, 0], ["Au", "4i", 0, 0, 0.3257], ["Zn", "4j", 0.5, 0, 0.1604]]}}, "notes_on_the_results": {"notes": ["The crystal lies 19 meV per atom above another structure of this formula, one from Alexandria in space group P6_3/mmc. That structure has a formation energy of −0.536 eV per atom and 17.5 Å³ per atom, and is listed with 6 atoms in its primitive cell. On its own mesh of k-points, that structure's gap is zero in r²SCAN.", "No lower state came from starting with parallel or opposed spins."]}, "run_times": {"relaxation_and_ground_state": ["The learned potential PET-MAD, first guess at the structure, which DFT may not use (6 atoms): 14 s on 4 vCPUs (AMD EPYC).", "Our DFT code, r²SCAN single point, 9 runs: from 12 s (6 atoms, 360 k-points, light settings) to 62 s (12 atoms, 180 k-points, spin-polarised, light settings) on 4 vCPUs (Intel Xeon), summing to 4.0 min.", "Our DFT code, r²SCAN single point, 2 runs (12 atoms, 180 k-points, spin-polarised, light settings): 16 to 17 s each on 16 vCPUs (Intel Xeon).", "Our DFT code, r²SCAN relaxation (6 atoms, 360 k-points, 6 steps): 24 s on 4 vCPUs (Intel Xeon).", "Our DFT code, r²SCAN relaxation (6 atoms, 1,008 k-points, 5 steps): 16 s on 16 vCPUs (Intel Xeon).", "Our DFT code, r²SCAN single point with band energies (6 atoms, 576 k-points, bands at 348 k-points): 10 s on 16 vCPUs (Intel Xeon).", "Our DFT code, r²SCAN single point with density of states (6 atoms, 256 k-points, 2,048-point k-mesh for the density of states): 18 s on 4 vCPUs (Intel Xeon).", "Our DFT code, r²SCAN+SOC single point with density of states (6 atoms, 256 k-points, 2,048-point k-mesh for the density of states): 14 s on 16 vCPUs (AMD EPYC).", "Together these used 39 vCPU-minutes."]}}